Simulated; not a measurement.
{"material": "amorphous SiZrO₄ on monolayer MoTe₂", "family": "amorphous insulators on monolayer channels", "design": {"channel": "MoTe2", "host": "Zr", "guest": "Si", "share": 0.5, "nitrogen": 0}, "what": "one cell of amorphous SiZrO₄", "formula": "Zr18O72Si18", "method": "Quenched from the melt with the learned potential PET-MAD, which also gave the vibrations, and relaxed with its cell in r²SCAN (our DFT code). The gap with vibrations is from one snapshot, so its difference from the gap at rest is noisy. A gap is at Γ. It passes over one filled level for every 20 anions, and up to as many empty ones that are spread over fewer than ten atoms. The optical permittivity is from r²SCAN in VASP.", "check_against_measurements": {"summary": "This method failed its check, against 20 barriers for holes by photoemission on MoS₂ and WS₂ of one or more layers. A change of insulator was 1.31 eV off (root mean square), where 0.5 was allowed and predicting no change gives 1.28. The values were 1.0 eV off, and the worst, one each of TiO₂ and ZnO, 2.5 eV. Three changes of channel on silica were 0.95 eV off, against 0.57. Six conduction edges by internal photoemission were from 0.4 eV too low to 1.4 eV too high. These figures are from before hydrogen was tethered to the anions in the melt. The channel's gap, which the barrier for electrons subtracts, is unchecked, as are the density, the permittivity and the bonds.", "properties": {}}, "caveats": ["By our own rule, a cell is partly crystallised if its cations' strongest Bragg peak is over half a perfect crystal's. Glassy ones have 0.15 to 0.4 of it, and some lie between.", "The hybrid's gaps of these glasses can miss those of real films by about 2 eV either way. Silica's is 9.9 eV against a measured 8.9 (Afanas'ev and Stesmans, 2000)."], "quench_ps": 13.8, "partly_crystallised": false, "density_g_cm3": 3.43, "optical_permittivity_zz": 2.902, "gap_ev": {"r2scan": 4.677, "hse06": 5.825, "dielectric_dependent_pbe0": 7.557, "dielectric_dependent_pbe0_with_vibrations": 7.346}, "cations": {"Si": {"anions_around": 4.0, "median_bond_angstrom": 1.625}, "Zr": {"anions_around": 5.944, "median_bond_angstrom": 2.101}}, "largest_force_left_ev_angstrom": 0.059, "structure_from_learned_potential": {"lattice_angstrom": [[11.76, 0.0, 0.0], [0.0, 11.76, 0.0], [0.0, 0.0, 11.76]], "sites_fractional": [["Zr", 0.514, 0.9166, 0.1074], ["O", 0.0103, 0.8006, 0.3015], ["O", 0.448, 0.0449, 0.9929], ["Zr", 0.1412, 0.3962, 0.6364], ["Si", 0.7538, 0.6556, 0.0074], ["Zr", 0.6295, 0.6244, 0.2739], ["O", 0.6668, 0.6263, 0.1086], ["Zr", 0.3315, 0.808, 0.5839], ["Si", 0.2898, 0.1588, 0.5116], ["O", 0.3986, 0.259, 0.8], ["Si", 0.7623, 0.219, 0.8938], ["O", 0.7691, 0.9556, 0.6976], ["O", 0.8633, 0.1443, 0.8272], ["Si", 0.9889, 0.0343, 0.0421], ["Si", 0.0956, 0.9737, 0.5664], ["Si", 0.4833, 0.0511, 0.6405], ["Zr", 0.4299, 0.3459, 0.6235], ["O", 0.594, 0.6108, 0.475], ["Si", 0.3962, 0.7522, 0.3057], ["O", 0.5216, 0.0589, 0.7737], ["O", 0.118, 0.5523, 0.5831], ["O", 0.825, 0.3104, 0.4254], ["O", 0.348, 0.1392, 0.3905], ["Zr", 0.1621, 0.2283, 0.0986], ["O", 0.0032, 0.4409, 0.3821], ["O", 0.9818, 0.9419, 0.94], ["Si", 0.6429, 0.3651, 0.71], ["O", 0.7629, 0.4311, 0.722], ["O", 0.409, 0.1587, 0.5922], ["O", 0.0608, 0.4394, 0.7978], ["O", 0.8875, 0.3815, 0.1985], ["O", 0.836, 0.512, 0.5138], ["O", 0.4245, 0.9933, 0.2269], ["O", 0.3865, 0.6417, 0.577], ["Zr", 0.9964, 0.2813, 0.8667], ["O", 0.7286, 0.8433, 0.5098], ["O", 0.6472, 0.4573, 0.2792], ["O", 0.3894, 0.8216, 0.4256], ["O", 0.0832, 0.3722, 0.9912], ["Si", 0.4594, 0.576, 0.477], ["O", 0.9153, 0.5953, 0.7324], ["O", 0.1096, 0.3382, 0.2148], ["O", 0.6557, 0.2716, 0.8161], ["O", 0.1672, 0.6822, 0.7781], ["Zr", 0.7516, 0.3259, 0.2782], ["O", 0.8451, 0.3199, 0.9362], ["O", 0.6655, 0.9672, 0.1321], ["O", 0.8667, 0.0598, 0.0959], ["O", 0.8744, 0.6782, 0.0722], ["Si", 0.0039, 0.6405, 0.0886], ["O", 0.2321, 0.8676, 0.9271], ["O", 0.8142, 0.9728, 0.2964], ["Si", 0.9122, 0.4018, 0.4814], ["O", 0.2768, 0.1537, 0.1871], ["O", 0.0871, 0.006, 0.1316], ["Zr", 0.5157, 0.1652, 0.9032], ["O", 0.4806, 0.611, 0.8624], ["O", 0.5319, 0.4443, 0.7262], ["O", 0.219, 0.9756, 0.3161], ["O", 0.5097, 0.7738, 0.2253], ["O", 0.2737, 0.2444, 0.9726], ["O", 0.7632, 0.6949, 0.3488], ["Si", 0.3182, 0.0622, 0.2796], ["O", 0.491, 0.8435, 0.9449], ["O", 0.2812, 0.7614, 0.234], ["O", 0.4376, 0.4431, 0.486], ["O", 0.9851, 0.3462, 0.5845], ["O", 0.2528, 0.2872, 0.544], ["Zr", 0.0956, 0.7817, 0.9008], ["Zr", 0.3674, 0.9293, 0.8493], ["Zr", 0.7558, 0.6568, 0.5266], ["Zr", 0.3346, 0.5939, 0.7845], ["O", 0.3021, 0.4502, 0.6948], ["O", 0.919, 0.7349, 0.5305], ["Si", 0.0095, 0.4267, 0.2453], ["Zr", 0.577, 0.7396, 0.8259], ["O", 0.6746, 0.1506, 0.974], ["Si", 0.7647, 0.0444, 0.1905], ["O", 0.7095, 0.7627, 0.9334], ["Si", 0.6703, 0.9119, 0.6123], ["O", 0.5992, 0.2887, 0.6057], ["O", 0.0805, 0.7562, 0.0814], ["O", 0.0371, 0.157, 0.988], ["Si", 0.2723, 0.2088, 0.8391], ["O", 0.0434, 0.5943, 0.9605], ["O", 0.3832, 0.9567, 0.6496], ["Si", 0.7908, 0.5579, 0.7723], ["O", 0.0389, 0.0221, 0.6832], ["O", 0.1951, 0.0657, 0.5384], ["O", 0.4294, 0.6194, 0.345], ["O", 0.2499, 0.5187, 0.9168], ["O", 0.1587, 0.8462, 0.5847], ["O", 0.7177, 0.169, 0.2251], ["O", 0.7717, 0.5569, 0.9096], ["Zr", 0.032, 0.6818, 0.6486], ["O", 0.704, 0.647, 0.7087], ["O", 0.1571, 0.2515, 0.7736], ["O", 0.9841, 0.8128, 0.7705], ["Zr", 0.9132, 0.9722, 0.7767], ["Zr", 0.8838, 0.8572, 0.3972], ["Si", 0.1191, 0.4846, 0.9166], ["O", 0.5914, 0.0178, 0.5646], ["O", 0.2804, 0.0734, 0.8249], ["O", 0.9936, 0.9614, 0.4771], ["O", 0.5811, 0.8343, 0.6824], ["O", 0.3723, 0.7736, 0.7561], ["O", 0.0338, 0.5516, 0.1861], ["Zr", 0.1396, 0.8603, 0.2224]]}, "structure_after_r2scan": {"lattice_angstrom": [[11.377, 0.058, 0.161], [0.058, 11.897, 0.107], [0.161, 0.107, 11.804]], "sites_fractional": [["Zr", 0.5199, 0.9139, 0.1069], ["O", 0.0208, 0.8111, 0.2922], ["O", 0.4308, 0.0342, 0.9965], ["Zr", 0.1349, 0.4011, 0.6304], ["Si", 0.7597, 0.6592, 0.0035], ["Zr", 0.6398, 0.63, 0.2734], ["O", 0.6684, 0.6314, 0.1061], ["Zr", 0.3524, 0.8108, 0.5968], ["Si", 0.2902, 0.1597, 0.5081], ["O", 0.3883, 0.2549, 0.7817], ["Si", 0.7421, 0.2175, 0.902], ["O", 0.754, 0.9273, 0.7126], ["O", 0.841, 0.1397, 0.8311], ["Si", 0.9879, 0.0417, 0.0339], ["Si", 0.0975, 0.9714, 0.5716], ["Si", 0.484, 0.0573, 0.6507], ["Zr", 0.4242, 0.3444, 0.616], ["O", 0.5973, 0.6186, 0.4697], ["Si", 0.4027, 0.7608, 0.312], ["O", 0.5188, 0.0665, 0.7828], ["O", 0.117, 0.5549, 0.5733], ["O", 0.8131, 0.3064, 0.4294], ["O", 0.3497, 0.1432, 0.3856], ["Zr", 0.1625, 0.2163, 0.0924], ["O", 0.0044, 0.424, 0.3833], ["O", 0.9716, 0.9403, 0.9475], ["Si", 0.631, 0.3747, 0.7235], ["O", 0.7563, 0.4362, 0.7318], ["O", 0.4121, 0.1583, 0.586], ["O", 0.0588, 0.4402, 0.7974], ["O", 0.88, 0.3776, 0.2038], ["O", 0.8314, 0.5082, 0.5109], ["O", 0.4369, 0.9969, 0.2291], ["O", 0.3923, 0.6403, 0.5857], ["Zr", 0.9837, 0.2845, 0.8626], ["O", 0.7342, 0.8473, 0.5055], ["O", 0.6433, 0.4639, 0.283], ["O", 0.3927, 0.8265, 0.4314], ["O", 0.0863, 0.362, 0.9856], ["Si", 0.4605, 0.5796, 0.4772], ["O", 0.9198, 0.5967, 0.7233], ["O", 0.1059, 0.3228, 0.2088], ["O", 0.6345, 0.2828, 0.8309], ["O", 0.175, 0.6746, 0.7777], ["Zr", 0.7383, 0.3238, 0.2839], ["O", 0.8308, 0.3131, 0.9435], ["O", 0.6748, 0.9669, 0.1277], ["O", 0.8699, 0.0779, 0.1006], ["O", 0.8828, 0.6765, 0.0688], ["Si", 0.0133, 0.6324, 0.0928], ["O", 0.2259, 0.8648, 0.9338], ["O", 0.817, 0.9784, 0.2964], ["Si", 0.9043, 0.3937, 0.4829], ["O", 0.2934, 0.1624, 0.1785], ["O", 0.0978, 0.0257, 0.1175], ["Zr", 0.4857, 0.1701, 0.9151], ["O", 0.5006, 0.6123, 0.8675], ["O", 0.5123, 0.453, 0.7287], ["O", 0.2174, 0.9863, 0.3039], ["O", 0.525, 0.7785, 0.2355], ["O", 0.2855, 0.2343, 0.9621], ["O", 0.7767, 0.6973, 0.3471], ["Si", 0.3251, 0.0693, 0.2742], ["O", 0.4984, 0.8454, 0.9451], ["O", 0.2959, 0.7787, 0.2279], ["O", 0.4419, 0.4476, 0.4827], ["O", 0.9733, 0.3433, 0.5911], ["O", 0.2502, 0.287, 0.5392], ["Zr", 0.097, 0.7677, 0.8998], ["Zr", 0.3645, 0.9294, 0.8575], ["Zr", 0.7641, 0.6577, 0.5243], ["Zr", 0.3578, 0.5806, 0.78], ["O", 0.2953, 0.4482, 0.6866], ["O", 0.9283, 0.7345, 0.5248], ["Si", 0.0081, 0.415, 0.2462], ["Zr", 0.5806, 0.7463, 0.8207], ["O", 0.6477, 0.1545, 0.985], ["Si", 0.7629, 0.05, 0.1928], ["O", 0.7202, 0.7655, 0.9266], ["Si", 0.6659, 0.9054, 0.6092], ["O", 0.6, 0.3003, 0.6165], ["O", 0.0925, 0.7455, 0.0839], ["O", 0.0377, 0.1567, 0.9685], ["Si", 0.2614, 0.2043, 0.828], ["O", 0.0567, 0.585, 0.9658], ["O", 0.3825, 0.962, 0.6627], ["Si", 0.7929, 0.5617, 0.7721], ["O", 0.028, 0.016, 0.6854], ["O", 0.1964, 0.0654, 0.5403], ["O", 0.4205, 0.6267, 0.3505], ["O", 0.2635, 0.5025, 0.907], ["O", 0.1677, 0.8478, 0.5943], ["O", 0.7048, 0.1685, 0.2307], ["O", 0.7807, 0.56, 0.9095], ["Zr", 0.0435, 0.6876, 0.6444], ["O", 0.7046, 0.6502, 0.7068], ["O", 0.1454, 0.2495, 0.766], ["O", 0.9838, 0.8094, 0.7767], ["Zr", 0.9016, 0.9652, 0.7861], ["Zr", 0.8903, 0.8617, 0.3943], ["Si", 0.1267, 0.4748, 0.9129], ["O", 0.5972, 0.0222, 0.5741], ["O", 0.2696, 0.0703, 0.8249], ["O", 0.9994, 0.9581, 0.4783], ["O", 0.5629, 0.8217, 0.6569], ["O", 0.3802, 0.7688, 0.7688], ["O", 0.0353, 0.541, 0.1902], ["Zr", 0.1487, 0.8713, 0.2057]]}, "run_times": ["r²SCAN and HSE06 on the channel in our DFT code, 2 runs (3 to 12 atoms): 17 to 235 s each on 16 vCPUs (AMD EPYC, Intel Xeon).", "melt, quench and vibrations of the glass with PET-MAD, 6 runs (108 atoms): 3,154 to 3,234 s each on 4 vCPUs (AMD EPYC).", "r²SCAN relaxation of the glass in our DFT code, 6 runs (108 atoms): 109 to 678 s each on 16 vCPUs (AMD EPYC, Intel Xeon).", "levels of the glass in our DFT code, once with HSE06 and twice with dielectric-dependent PBE0, 6 runs (108 atoms): 219 to 726 s each on 16 vCPUs (AMD EPYC, Intel Xeon).", "melt and quench of the film with PET-MAD, 16 runs (156 atoms): 1,976 to 2,989 s each on 4 vCPUs (AMD EPYC).", "relaxation of the sheet on the film with PET-MAD and D3, 16 runs (192 atoms): 530 to 849 s each on 4 vCPUs (AMD EPYC).", "r²SCAN+rVV10 relaxation of the stack in our DFT code, 16 runs (192 atoms): 101 to 195 s each on 16 vCPUs (AMD EPYC, Intel Xeon)."]}